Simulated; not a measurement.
{"formula": "Zn3GaAl3", "space_group": "P6_3/m", "property": "optical response and colour of a metal", "method": {"name": "r²SCAN", "program": "dft", "known_error": "In our tests on 21 metals, its reflectance near 633 nm missed the measured one by 4 percentage points in the median, but by 19 to 28 in copper, TiN and AuAl₂, and in an earlier test by 38 in VN."}, "notes": ["The spectrum is that of independent particles, without local fields or spin–orbit coupling. The free electrons' damping isn't calculated, but taken as 0.1 eV. The transitions between bands are smeared by 0.1 eV, and their lifetimes, which would smooth peaks and dips, are left out.", "A reflectance is a flat surface's at normal incidence, and the colour is that of its mirror reflection in daylight. They and ε are means over polarisations. The film is free-standing and has that mean ε, and the sunlight is AM1.5G. The sphere is far smaller than the wavelength, and a value for a range is a mean over photon energy.", "The lowest plasmon is taken as the first energy at which ε₁ rises through zero with an ε₂ under 2, or under 5 if that zero is sharp. The strongest peak of energy loss can lie far higher. Over 8 eV ε₁ often grazes zero, so the plasmon can be many eV wide, and another zero could have counted. Its energy hasn't been tested against measurement."], "structure": {"cell": {"a": 7.338, "c": 4.695}, "sites": [["Zn", "6h", 0.0405, 0.2318, 0.25], ["Ga", "2c", "1/3", "2/3", 0.25], ["Al", "6h", 0.4706, 0.3771, 0.25]], "relaxed_in": "r²SCAN", "starting_structure": "a calculated one from the Alexandria database"}, "values": {"unscreened_plasma_energy_of_free_electrons_eV": 10.12, "least_unscreened_plasma_energy_over_polarisations_eV": 9.6, "polarisation_of_plasmon_and_onset": "along c", "lowest_plasmon_eV": 14.12, "interband_onset_eV": null, "reflectance_percent": {"450 nm": 94, "550 nm": 94, "633 nm": 94, "650 nm": 94}, "permittivity_at_633_nm": {"ε1": -57, "ε2": 14}, "interband_ε2": {"0.5 eV": 287, "0.75 eV": 129, "1 eV": 68, "1.25 eV": 40, "1.5 eV": 26, "2 eV": 12, "3 eV": 3.5, "5 eV": 0.86}, "plasmonic_quality_−ε1/ε2_at_633_nm": 4.0, "colour_CIELAB": {"L*": 98, "a*": 0, "b*": 0, "C*": 0}, "sunlight_absorbed_by_an_opaque_piece_percent": 6, "daylight_through_a_10_nm_film_percent": 10, "width_of_hyperbolic_range_eV": 0.0, "absorption_of_a_small_sphere_in_water_um2_per_um3": {"400 to 700 nm": 1.7, "700 to 1350 nm": 0.45}, "mean_interband_ε2_from_800_to_2500_nm": 90}, "ground_state": {"method": "r²SCAN", "program": "dft", "energy_above_hull_meV_per_atom": 100, "magnetic_order": "none"}, "notes_on_the_results": {"notes": ["The free electrons' plasma energy is 10.12 eV (9.6 across c and 11.1 along c). The plasmon is given for light polarised along c, where the crystal conducts best. With the transitions between bands, the lowest plasmon lies at 14.12 eV, where that polarisation's ε₁ rises through zero and ε₂, with the free electrons' part, is 0.33.", "For light polarised along c, the ε₂ of the transitions between bands is already over 1 at 0.3 eV, the lowest energy that is looked at, so no onset is given. But it falls under 1 higher up. Counting only energies below 5 eV, it stays there longest from 3.78 eV, and that stretch lasts up to 19 eV, as far as is looked. A clear window, in which it stays under 1 just above the plasmon, is looked for only where the plasmon lies under 5 eV.", "At 633 nm, depending on the polarisation, it reflects 93% across c and 96% along c, a contrast of 3 points.", "The absorption of a small sphere of it in water has no strong, clear peak between 0.5 and 5 eV, but rises to 25 μm² per μm³ by 5 eV. The sphere's plasmon needs ε₁ near −3.5 and a small ε₂."]}, "run_times": {"this_property": ["r²SCAN single point with independent-particle optics (14 atoms, 324 k-points, 128 bands, k·p interpolation between the k-points): 2.0 min on 4 vCPUs (AMD EPYC)."]}}